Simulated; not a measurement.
{"formula": "HfRhCu2", "space_group": "I4/mmm", "property": "surface energy and work function", "of": {"face": "(0 0 1)", "terminations": ["HfRh, with 2 Cu at 2.05 Å beneath it as cut", "2 Cu, with HfRh at 2.05 Å beneath it as cut"]}, "method": {"name": "r²SCAN on a slab", "program": "dft", "known_error": "In our r²SCAN tests, work functions were 0.2 eV too low on average and up to 0.7 (37 faces of 16 crystals), and five elements' mean surface energies within 21% of measurement; compounds' are untested."}, "notes": ["The surface stress is rough: in our test on one face of a metal, it went from 0.8 to 1.9 N/m with the mesh and the thickness.", "The cut breaks 28.9 Hf–Cu (2.77 Å) and 28.9 Rh–Cu (2.77 Å) bonds per nm², for the two new faces together.", "The slab's two sides differ, so its energy and stress are their means, and any pair of numbers is in the order of the terminations.", "The slab is bare and stoichiometric. A learned potential (PET-OMat) chose its cut and starting positions, from which r²SCAN relaxed it, with its middle held. A reconstruction may have been missed, and no other thickness was tried.", "The values leave out spin–orbit coupling."], "structure": {"cell": {"a": 3.721, "c": 8.217}, "sites": [["Hf", "2a", 0, 0, 0], ["Rh", "2b", 0, 0, 0.5], ["Cu", "4d", 0, 0.5, 0.25]], "relaxed_in": "r²SCAN", "starting_structure": "a calculated one from the Alexandria database", "slab": {"atoms": 16, "thickness_A": 16.4, "surface_cell": {"a": 3.72, "b": 3.72, "gamma": 90.0}}}, "values": {"mean_surface_energy_J_per_m2": 2.12, "work_function_eV": [4.52, 4.25], "mean_tensile_surface_stress_averaged_over_directions_N_per_m": 2.1, "outer_atoms_move_out_from_slab_middle_A": [{"Rh": -0.13, "Hf": 0.07}, {"Cu": -0.07}]}, "ground_state": {"method": "r²SCAN", "program": "dft", "energy_above_hull_meV_per_atom": 0, "magnetic_order": "none"}, "run_times": {"this_property": ["The learned potential PET-OMat, first guess at the structure, which DFT may not use (4 atoms): 8 s on 4 vCPUs (AMD EPYC).", "The learned potential PET-OMat, screening and relaxations of candidate slabs, 3 runs (at most 112 atoms): from 22 s (1 face) to 65 s (13 faces) on 16 vCPUs (Intel Xeon), summing to 1.9 min.", "r²SCAN relaxation in a fixed cell, 4 runs (cell with vacuum): from 18 s (16 atoms, 100 k-points, 5 steps) to 96 s (40 atoms, 48 k-points, 4 steps) on 16 vCPUs (AMD EPYC), summing to 3.0 min.", "r²SCAN single point, 4 runs: from 34 s (8 atoms, 1,920 k-points) to 88 s (40 atoms, 96 k-points, cell with vacuum) on 16 vCPUs (AMD EPYC), summing to 3.5 min.", "r²SCAN single point, 4 runs: from 45 s (4 atoms, 3,600 k-points) to 95 s (4 atoms, 3,960 k-points) on 4 vCPUs (Intel Xeon), summing to 4.7 min.", "Together these used 2.6 vCPU-hours.", "These runs were for 4 cuts of its faces together."]}}